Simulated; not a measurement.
{"formula": "SrAlP", "space_group": "Pnma", "property": "optical response and colour of a metal", "method": {"name": "r²SCAN", "program": "dft", "known_error": "In our tests on 21 metals, its reflectance near 633 nm missed the measured one by 4 percentage points in the median, but by 19 to 28 in copper, TiN and AuAl₂, and in an earlier test by 38 in VN."}, "notes": ["The spectrum is that of independent particles, without local fields or spin–orbit coupling. The free electrons' damping isn't calculated, but taken as 0.1 eV. The transitions between bands are smeared by 0.1 eV, and their lifetimes, which would smooth peaks and dips, are left out.", "A reflectance is a flat surface's at normal incidence, and the colour is that of its mirror reflection in daylight. They and ε are means over polarisations. The film is free-standing and has that mean ε, and the sunlight is AM1.5G. The sphere is far smaller than the wavelength, and a value for a range is a mean over photon energy."], "caution": "Some of these results are doubtful; see the notes after them.", "structure": {"cell": {"a": 7.212, "b": 4.684, "c": 8.748}, "sites": [["Sr", "4c", 0.1286, 0.25, 0.1616], ["Al", "4c", 0.4895, 0.25, 0.9185], ["P", "4c", 0.1654, 0.25, 0.8174]], "relaxed_in": "r²SCAN", "starting_structure": "a calculated one from the Alexandria database"}, "values": {"unscreened_plasma_energy_of_free_electrons_eV": null, "polarisation_of_plasmon_and_onset": "none, as they are those of the mean ε", "lowest_plasmon_eV": null, "interband_onset_eV": null, "reflectance_percent": {"450 nm": 39, "550 nm": 37, "633 nm": 37, "650 nm": 36}, "permittivity_at_633_nm": {"ε1": 14, "ε2": 8.0}, "interband_ε2": {"0.5 eV": 19, "0.75 eV": 8.4, "1 eV": 4.4, "1.25 eV": 3.9, "1.5 eV": 3.7, "2 eV": 8.7, "3 eV": 13, "5 eV": 9.0}, "colour_CIELAB": {"L*": 67, "a*": 1, "b*": -1, "C*": 2}, "sunlight_absorbed_by_an_opaque_piece_percent": 64, "daylight_through_a_10_nm_film_percent": 36, "width_of_hyperbolic_range_eV": 0.0, "absorption_of_a_small_sphere_in_water_um2_per_um3": {"400 to 700 nm": 9.3, "700 to 1350 nm": 4.4}, "mean_interband_ε2_from_800_to_2500_nm": 6.7}, "ground_state": {"method": "r²SCAN", "program": "dft", "energy_above_hull_meV_per_atom": 57, "magnetic_order": "none"}, "notes_on_the_results": {"notes": ["In this method it is a semimetal, whose few free carriers depend on how the Fermi level is smeared. Their plasma energy comes out about 0.9 eV (0.7 along a, 1.2 along b and 0.8 along c), which is too rough to count as a value, and the plasmon gets none either.", "Up to 8 eV, the mean ε₂ of the transitions between bands has a local peak of 13 at 3.4 eV. It is already over 1 at 0.3 eV, the lowest energy that is looked at, so no onset is given.", "At 633 nm, by axis, ε is 19 + 11i along a, 5.7 + 6.3i along b and 18 + 6.7i along c. Depending on the polarisation, it reflects 43% along a, 28% along b and 40% along c, a contrast of 15 points.", "The absorption of a small sphere of it in water has no strong, clear peak between 0.5 and 5 eV, but rises to 53 μm² per μm³ by 5 eV. The sphere's plasmon needs ε₁ near −3.5 and a small ε₂.", "From 4.21 eV to 5.99 eV, ε₁ is negative for one polarisation and positive for another, and that is the widest of several such stretches. But to count as hyperbolic it has to be larger in size than ε₂ in both, and no such range is 0.05 eV wide. Within that stretch it comes nearest at 4.64 eV, where ε is −0.34 + 10i along a, 2.2 + 7.4i along b and −2.8 + 11i along c.", "The remaining notes are on the crystal's structure and ground state.", "The ground state's bands, in r²SCAN, touch or overlap only slightly, and that functional can close a real gap."]}, "run_times": {"this_property": ["r²SCAN single point with independent-particle optics (12 atoms, 200 k-points, 100-point k-mesh for the optics, 140 bands, k·p interpolation between the k-points): 84 s on 4 vCPUs (Intel Xeon)."]}}